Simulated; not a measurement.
{"formula": "Pb2(HF2)(PF6)F2", "space_group": "P-1", "property": "surface energy and band edges", "of": {"face": "(1 0 -1)", "termination": "2 F, with F at 0.40 Å beneath it as cut"}, "method": {"name": "r²SCAN+rVV10 on a slab, with HSE06 for the band edges that are marked so", "program": "dft", "known_error": "In our tests on ten faces, ionisation energies were on average 0.4 eV off in HSE06 and 0.8 in r²SCAN, and up to 1.1 and 1.7 too low (MgO), and seven faces' affinities 0.3 and 0.4 eV off on average, and up to 0.9 and 1.2; the surface energy is untested."}, "notes": ["The band edges are the crystal's own, and leave out the face's states in the gap.", "Layers, chains or molecules can stay where the learned potential left them, with forces under the limit, so the outer atoms' moves are unsure.", "The slab is bare and stoichiometric. A learned potential (PET-OMat) chose its cut and starting positions, from which r²SCAN+rVV10 relaxed it, with its middle held. A reconstruction may have been missed.", "The remaining notes are on the crystal's structure and ground state.", "Without spin–orbit coupling, the gap in r²SCAN+rVV10 of a halide of Tl or Pb is typically about 10% too narrow.", "With spin–orbit coupling a gap in r²SCAN+rVV10 is usually too narrow, so it needn't be nearer the real one than the gap without."], "caution": "Some of these results are doubtful; see the notes after them.", "structure": {"cell": {"a": 4.527, "b": 4.704, "c": 8.717, "alpha": 86.41, "beta": 76.56, "gamma": 81.91}, "sites": [["Pb", "2i", 0.3289, 0.5304, 0.3093], ["P", "1a", 0, 0, 0], ["H", "1f", 0.5, 0, 0.5], ["F", "2i", 0.073, 0.1007, 0.1599], ["F", "2i", 0.1565, 0.2634, 0.9011], ["F", "2i", 0.2126, 0.5209, 0.5842], ["F", "2i", 0.3253, 0.797, 0.963], ["F", "2i", 0.392, 0.0253, 0.3936]], "relaxed_in": "r²SCAN+rVV10", "starting_structure": "a calculated one from the Materials Project", "slab": {"atoms": 70, "thickness_A": 17.8, "surface_cell": {"a": 4.7, "b": 10.72, "gamma": 83.7}}}, "values": {"surface_energy_J_per_m2": 0.31, "ionisation_energy_eV": 8.41, "electron_affinity_eV": 2.36, "ionisation_energy_hse06_eV": 8.97, "electron_affinity_hse06_eV": 2.0, "gap_at_face_eV": 5.8, "empty_surface_states_below_conduction_bottom_eV": 0.25, "tensile_surface_stress_averaged_over_directions_N_per_m": 0.4, "outer_atoms_move_out_from_slab_middle_A": {"F": {"least": -0.12, "greatest": 0.07}}}, "ground_state": {"method": "r²SCAN+rVV10", "program": "dft", "energy_above_hull_meV_per_atom": 0, "magnetic_order": "none"}, "notes_on_the_results": {"notes": ["The gap is wider than any in our tests, so the band edges may be off by more than in those.", "The cut breaks 4.0 Pb–F (2.45 Å) bonds per nm², besides 8.0 Pb–F (2.86 to 2.92 Å) contacts, for the two new faces together.", "The values leave out spin–orbit coupling, which takes the crystal's gap from 6.05 to 5.39 eV, and can move both band edges."]}, "run_times": {"this_property": ["The learned potential PET-OMat, first guess at the structure, which DFT may not use (14 atoms): 14 s on 4 vCPUs (AMD EPYC).", "The learned potential PET-OMat, screening and relaxations of candidate slabs, 3 runs (at most 128 atoms): from 1.7 min (1 face) to 13 min (13 faces) on 16 vCPUs, summing to 17 min.", "r²SCAN+rVV10 relaxation in a fixed cell, 6 runs (cell with vacuum): from 37 s (42 atoms, 8 k-points, 9 steps) to 51 s (70 atoms, 8 k-points, 8 steps) on 16 vCPUs (AMD EPYC), summing to 4.3 min.", "r²SCAN+rVV10 single point, 11 runs: from 6 s (14 atoms, 90 k-points) to 41 s (84 atoms, 12 k-points, cell with vacuum) on 16 vCPUs (AMD EPYC), summing to 3.2 min.", "r²SCAN+rVV10 single point (14 atoms, 70 k-points): 11 s on 4 vCPUs (AMD EPYC).", "r²SCAN+rVV10 single point with band energies, 3 runs (cell with vacuum): from 36 s (70 atoms, 15 k-points, bands at 29 k-points) to 55 s (84 atoms, 12 k-points, bands at 20 k-points) on 16 vCPUs (AMD EPYC), summing to 2.3 min.", "r²SCAN+rVV10 single point with band energies, 2 runs (14 atoms, bands at 1 k-point): 11 s (32 k-points) and 12 s (50 k-points) on 4 vCPUs (AMD EPYC).", "HSE06 single point with band energies (14 atoms, 32 k-points, bands at 4 k-points): 11 s on 16 vCPUs (AMD EPYC).", "HSE06 single point, 3 runs (cell with vacuum): from 44 s (42 atoms, 6 k-points) to 54 s (56 atoms, 4 k-points) on 16 vCPUs (AMD EPYC), summing to 2.5 min.", "Together these used 7.9 vCPU-hours.", "These runs were for 3 cuts of its faces together."]}}